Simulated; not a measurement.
{"formula": "Ca5(BO3)3F", "space_group": "Cm", "property": "the band gap in LAK, TASK, mTASK or HLE17, semilocal stand-ins for a hybrid", "method": {"name": "a meta-GGA made for gaps, starting from the crystal as relaxed in r²SCAN", "program": "VASP 6.6.1", "settings": {"functional": "HLE17"}, "run_in": "HLE17", "in_general": "Each meta-GGA is self-consistent on the ground state's structure and magnetic order, without spin–orbit coupling. In our tests against measured gaps, mean errors for s–p semiconductors and wide-gap insulators were: TASK +0.1 and −0.5 eV, mTASK +0.4 and +0.5, LAK −0.2 and −2.4, HLE17 −0.3 and −1.7, and r²SCAN −0.6 and −2.5. All were low for oxides with empty d shells, and TASK averaged −0.7 in oxides and fluorides. VASP gives the levels, and our own scripts find the band edges. Any check in GPAW calls Libxc through a wrapper of our own for LAK and HLE17, and makes some of its PAW files afresh.", "caveats": ["HLE17's authors scaled its exchange and correlation empirically, partly to match semiconductors' measured band gaps, and this crystal may have been among those used."]}, "values": {"band_gap_in_HLE17_in_eV": 5.92, "excess_of_the_least_direct_gap_over_the_band_gap_in_HLE17_in_eV": 0}, "structure": {"cell": {"a": 8.122, "b": 16.041, "c": 3.534, "beta": 100.77}, "sites": [["Ca", "2a", 0, 0, 0], ["Ca", "4b", 0.112, 0.3824, 0.2933], ["Ca", "4b", 0.235, 0.1783, 0.6357], ["B", "2a", 0.3542, 0, 0.6758], ["B", "4b", 0.4194, 0.304, 0.0495], ["O", "2a", 0.1822, 0, 0.5869], ["O", "4b", 0.0569, 0.1453, 0.06], ["O", "4b", 0.2639, 0.3272, 0.8476], ["O", "4b", 0.4321, 0.2282, 0.2368], ["O", "4b", 0.4413, 0.0742, 0.7212], ["F", "2a", 0.7952, 0, 0.3928]], "relaxed_in": "r²SCAN", "starting_structure": "a measured one from the Crystallography Open Database"}, "notes_on_the_results": {"notes": ["Band gap in HLE17, by VASP, on the structure that r²SCAN gave: 5.92 eV, direct, at Γ.", "Band gap in r²SCAN itself, by our DFT code in the ground state: 4.91 eV, direct, at Γ."]}, "run_times": {"this_calculation": ["VASP, HLE17 ground state and band-edge search (18 atoms, 48 k-points): 5.8 min on 16 vCPUs (AMD EPYC)."]}}